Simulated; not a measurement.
{"fragment": "RhCp(CO)2", "formula": "RhC7H5O2", "covered_by": "O*, 16 in the cell, or 10.2 a nm²", "abbreviations": {"Cp": "cyclopentadienyl, C5H5"}, "face": "Rh(111)", "about": "Part of a network of reactions for the thermal atomic layer deposition of Rh on itself. The slab was cut from the crystal at rev-vdW-DF2's lattice (a = 3.811 Å), and is 6.6 Å thick, with its lowest 50% of atoms held. In rev-vdW-DF2's tests of this slab with Cl, CO and an adatom, a finer k-mesh than the energies' moved an energy of adsorption by up to 0.01 eV (0.6%), a wider cell (where the site was the same) by 0.04 eV (2.1%), and more held layers by 0.06 eV (3.0%), where the percentages are of those energies' mean size. The clean slab has no moment in rev-vdW-DF2, but r²SCAN+rVV10 has a magnetic state that is 3 meV an atom lower, which isn't used.", "method": "Plane-wave PAW DFT in our DFT code. rev-vdW-DF2 made the structures and vibrations, from starts that learned potentials proposed, and r²SCAN+rVV10, optB88-vdW and RPBE are single points on those structures. optB88-vdW is close kin to rev-vdW-DF2, so their agreement shows little. RPBE has no dispersion, so it binds large fragments too weakly, to the slab and to each other. A star marks what is adsorbed. Energies are electronic, with no zero-point energy unless they say so. PET-MAD ran with D3 dispersion. The slab is Rh100, with its lowest 50 atoms held, in a cell of 1.57 nm² by 25 Å, with a dipole correction. Its k-mesh is 2×2 shifted for structures and 3×3 for energies, which are extrapolated from a Gaussian smearing of 0.2 eV. Each energy had a search for lower electronic states. rev-vdW-DF2's also tested for a magnet, and the other methods have spin only where it found one. In a bond or a structure the slab's atoms are marked (s) and the layer's (l), and z is from the slab's highest atom under the layer alone. Atoms count as bonded within 1.22 times the sum of their covalent radii plus 0.1 Å, and hollows of different stacking aren't told apart. Wavenumbers are with the slab held still, so by the reduced mass the stretch of a bond to one of its atoms is too low, by up to about half where that atom is much the lighter. The layer is held still too, so the stretch of a heavy atom's bond to one of its light atoms can be several times too low. The layer's copies are spectators, and whatever the equation names is added to them. Every structure has that same count, which stay whole on the slab but are arranged anew, and its energy is taken against the layer alone, as its own search arranged it, which needn't be the lowest way. What is added can squeeze the spectators into the rest of a small cell, which can cost more than on a wide face at this coverage. Only a metal atom that is added, bare or in a complex, may bond to spectators, and not if one of its ligands is their like. Any other bond to one counts as another species, and so as another step. Whether such a layer would form, or last at a process's temperature, isn't tested here.", "the_layer_alone_in_rev-vdW-DF2": {"copies_by_their_bonds": {"O to 3 Rh": 16}}, "known_errors": ["Against 9 binding energies of H, O and small molecules on Ru, Rh and Ir, derived from measurements, the mean absolute error was 0.33 eV (29% of the mean size) in rev-vdW-DF2, 0.49 (43%) in r²SCAN+rVV10, 0.33 (29%) in optB88-vdW and 0.29 (25%) in RPBE. In rev-vdW-DF2, all of them were too strong. RPBE's error is mostly that of NH₃ and two alkanes, which it binds too weakly or not at all. In rev-vdW-DF2, 7 differences between them of over 0.2 eV (0.61 on average) were 25% off, and 100% had the right sign. So rev-vdW-DF2 missed our pass mark (0.2 eV and 25%, with differences under 50% off and 85% right in sign). Trends between faces are barely tested. No measured case had a halogen, a precursor or a large ligand, or was on Mo or a compound.", "In all 26 whole reactions that were checked against tabulated enthalpies (of metal halides, carbonyls and RuO₄), all four methods put the way from the gaseous precursor to the film too far uphill, by a mean 1.6 to 1.9 eV a molecule (47% to 57% of the mean size). Their spread doesn't show this error, and how it's shared among the steps is unknown.", "That check is of clean faces. Among spectators only two values were checked, water's binding among O on Ru and CO's barrier to burning among O on Rh (with 0.44 of a layer, against the measured 0.5), and the mean absolute error was 0.18 eV (20% of the mean size) in rev-vdW-DF2, 0.33 (37%) in r²SCAN+rVV10, 0.18 (21%) in optB88-vdW and 0.27 (30%) in RPBE. These are too few for a pass.", "A lower arrangement may exist. A fragment that is no step's reactant has seldom had such a start.", "Of 161 random states and tops on covered faces, a search twice as long from another seed found one lower by over 0.1 eV for 29 (18%), by 1.12 eV at most, and only a higher one for 25. It found one for 1 of the 2 that had none.", "In 14 random cases with no spin in the narrower cells, VASP's r²SCAN+rVV10 gave the saddles' heights over their two ends within 0.008 eV of this program's on average (1.0% of their mean size), and 0.04 eV at worst."], "search": "The learned potential PET-MAD relaxed 56 starts, and then 32 changes to the lowest. The starts brought the free molecule down onto the layer or into a hole in it, or took its poses from the clean face, so a lower form may lie behind a barrier. Some were set aside, as it bonded to a spectator (1 start); a spectator rose out of contact with the slab (1 start). Another learned potential relaxed the lowest again. DFT relaxed 6 of the proposed structures. The given state is from one that was taken from the path of a step.", "reaction": "RhCp(CO)2(g) → RhCp(CO)2*", "its_energy_eV": {"covered": {"rev-vdW-DF2": -2.29, "r²SCAN+rVV10": -2.99, "optB88-vdW": -2.33, "RPBE": 0.14, "range": "3.13 eV, 162% of their mean size (0.70 eV without RPBE)", "signs": "differ, but only by RPBE's"}, "clean": {"rev-vdW-DF2": -3.17, "r²SCAN+rVV10": -3.64, "optB88-vdW": -3.18, "RPBE": -1.42}}, "rise_from_the_clean_face_eV": {"rev-vdW-DF2": 0.89, "r²SCAN+rVV10": 0.65, "optB88-vdW": 0.85, "RPBE": 1.55, "range": "0.90 eV, 91% of their mean size (0.24 eV without RPBE)", "signs": "agree"}, "entrance": "PET-MAD pressed the molecule through the layer onto the slab and lifted it off in several ways, and DFT relaxed only the highest point of the lowest one or two, with the height of its centre held and springs that keep its bonds from stretching far, which can raise it. A point whose layer then moved by over 0.8 Å is passed over, so the easiest way in may be lower. It lay 3.1 Å from the slab, and at -0.55 eV against the free molecule in rev-vdW-DF2. So no clear barrier over the gas was seen, but the potential may hide one further in.", "in_rev-vdW-DF2": {"bonded": "Rh to 3 Rh; C to 1 Rh (×2)", "bonded_on_the_clean_face": "Rh to 3 Rh; C to 1 Rh (×2)", "bonds_to_the_slab_Å": {"Rh1–Rh(s)": [2.62, 2.75, 2.77], "C12–Rh(s)": [1.97], "C14–Rh(s)": [1.96]}, "own_bonds_Å": {"Rh1–C2": 2.28, "Rh1–C4": 2.28, "C2–C4": 1.41, "Rh1–C6": 2.24, "C4–C6": 1.44, "Rh1–C8": 2.29, "C6–C8": 1.43, "Rh1–C10": 2.26, "C2–C10": 1.44, "C8–C10": 1.43, "Rh1–C12": 2.07, "C12–O13": 1.17, "Rh1–C14": 2.07, "C14–O15": 1.17}, "bader_charge_e": 0.33, "bader_charges_e": {"Rh1": 0.45, "C2": -0.06, "C4": -0.06, "C6": -0.08, "C8": -0.06, "C10": -0.08, "C12": 0.87, "O13": -1.06, "C14": 0.87, "O15": -1.06}, "work_function_eV": {"the_layer_alone": 6.56, "with_it": 5.43}, "wavenumbers_cm-1": "55 66 77 83 93 128 139 142 234 248 274 302 316 347 375 402 448 455 491 544 548 801 805 814 838 870 917 930 983 1005 1036 1050 1107 1247 1316 1338 1394 1424 1848 1861 3141 3147 3154 3159 3165", "to_the_nearest_spectators_Å": ["H11–O(l) 2.36", "H7–O(l) 2.46", "H9–O(l) 2.66"], "structure_Å": "Rh1 0.00 0.00 2.06; C2 0.75 0.30 4.19; H3 1.45 -0.41 4.64; C4 -0.65 0.22 4.23; H5 -1.24 -0.55 4.71; C6 -1.18 1.31 3.44; H7 -2.23 1.53 3.25; C8 -0.08 2.10 2.98; H9 -0.14 3.02 2.41; C10 1.12 1.44 3.38; H11 2.14 1.76 3.15; C12 1.48 -1.44 1.89; O13 2.04 -2.04 2.73; C14 -1.48 -1.44 1.88; O15 -2.12 -2.00 2.68; Rh(s) 1.35 -1.17 -0.05; Rh(s) 0.07 1.12 -0.31; Rh(s) -1.27 -1.21 -0.06; O(l) 2.74 2.65 1.05; O(l) -2.52 2.61 1.07; O(l) -1.31 4.97 1.03"}, "doubts": ["Some of these results are doubtful; see the notes after them."], "notes_on_the_results": {"doubts": ["On PET-MAD 7 of 64 starts of RhCp(CO)2* on the clean face broke up, so it may split as it lands. Its state is only the lowest that stayed whole."]}, "run_times": ["a search for a fragment's layers with the learned potential PET-MAD (133 atoms): 1,316 s on 16 vCPUs (AMD EPYC).", "anneals by molecular dynamics, and relaxations with a learned potential, and not DFT (116 atoms): 147 s on one shared H100.", "relaxations with a learned potential, and not DFT, 2 runs (116 to 131 atoms): 1 to 2 s each on one shared H100.", "rev-vdW-DF2 relaxation of a slab in our DFT code, 10 runs (116 to 131 atoms): 80 to 2,056 s each on 16 vCPUs (AMD EPYC, Intel Xeon).", "rev-vdW-DF2 single point on a slab in our DFT code, with a search for lower electronic states, 7 runs (116 to 131 atoms): 46 to 1,566 s each on 16 vCPUs (AMD EPYC, Intel Xeon).", "a search for a fragment's poses with the learned potential PET-MAD (115 atoms): 945 s on 16 vCPUs (AMD EPYC).", "a search for a fragment's poses among spectators with the learned potential PET-MAD, 2 runs (131 atoms): 1,584 to 2,647 s each on 16 vCPUs (AMD EPYC, Intel Xeon).", "r²SCAN+rVV10 single point on a slab in our DFT code, with a search for lower electronic states, 4 runs (116 to 131 atoms): 272 to 779 s each on 16 vCPUs (AMD EPYC).", "optB88-vdW single point on a slab in our DFT code, with a search for lower electronic states, 4 runs (116 to 131 atoms): 91 to 252 s each on 16 vCPUs (AMD EPYC, Intel Xeon).", "RPBE single point on a slab in our DFT code, with a search for lower electronic states, 4 runs (116 to 131 atoms): 90 to 267 s each on 16 vCPUs (AMD EPYC, Intel Xeon).", "rev-vdW-DF2 force constants of an adsorbate by finite differences in our DFT code, 3 runs (131 atoms): 1,383 to 1,652 s each on 16 vCPUs (AMD EPYC, Intel Xeon).", "rev-vdW-DF2 relaxation with a molecule's height held in our DFT code, with the learned potential PET-MAD choosing the steps, 2 runs (131 atoms): 636 to 747 s each on 16 vCPUs (AMD EPYC)."]}